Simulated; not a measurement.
{"formula": "PbCO3", "space_group": "Pnma", "property": "orbital make-up of the electronic states", "method": {"name": "r²SCAN, with Löwdin's projections of the states", "program": "our DFT code", "known_error": "In our tests on 61 crystals, our DFT code and VASP agreed within 0.05 eV on a centre and 1 point on a share nine times in ten, but another choice of orbitals often changes a share by 10 to 60% of itself, and typically moves a centre by 0.1 eV, or by 0.3 for an early metal's d and 0.7 for a metal's p."}, "notes": ["Our DFT code projects the states on free atoms' orbitals, made orthogonal by Löwdin's method, and our own script averages over energy, so counts and shares are approximate.", "A shell's centre is the mean energy of the middle 80% of its filled states, over all its element's atoms, and its marks are the means around their 10% and 90% points. Its count includes its share of the bonds, so a formally empty shell has one too.", "What a shell has below the lowest energy that is counted, as in the 2s bands of N, O and F, is left out, so its count can be short.", "Energies are from the valence-band top, and states are counted down to −12 eV, or −17 for Pb 6s. A shell may have gaps between its marks, so its centre is a mean and needn't be a level. Weight in a distant band can pull a mark far out, and the centre too.", "The shares of the highest filled and the lowest empty state are means over any states that are degenerate with them. Those within 0.3 eV can differ, since a flatter band nearby can outweigh that state.", "The rest of the states lies in shells that aren't named, such as most elements' outer s, or in no orbital, as between the atoms.", "These states are calculated without spin–orbit coupling, which would split Pb 6p.", "The remaining notes are on the crystal's structure and ground state.", "The gap in r²SCAN is typically 20 to 30% too narrow, by our tests.", "With spin–orbit coupling a gap in r²SCAN is usually too narrow, so it needn't be nearer the real one than the gap without."], "values": {"filled_shells": {"Pb 6s": {"electrons_per_atom": 1.9, "centre_eV": -5.01, "lower_mark_eV": -8.0, "upper_mark_eV": -0.4}, "Pb 6p": {"electrons_per_atom": 0.8, "centre_eV": -3.71, "lower_mark_eV": -7.6, "upper_mark_eV": -1.2}, "C 2p": {"electrons_per_atom": 1.4, "centre_eV": -5.9, "lower_mark_eV": -7.1, "upper_mark_eV": -4.7}, "O 2p": {"electrons_per_atom": 4.7, "centre_eV": -3.13, "lower_mark_eV": -7.1, "upper_mark_eV": -0.4}}, "shares_within_0.3_eV_of_the_valence_band_top_percent": {"O 2p": 83, "Pb 6s": 15, "Pb 6p": 1, "the rest": 1}, "shares_within_0.3_eV_of_the_conduction_band_bottom_percent": {"Pb 6p": 58, "C 2p": 23, "O 2p": 9, "the rest": 9}, "shares_of_the_highest_filled_state_percent": {"O 2p": 72, "Pb 6s": 26, "the rest": 1}, "shares_of_the_lowest_empty_state_percent": {"Pb 6p": 60, "C 2p": 23, "O 2p": 7, "the rest": 10}}, "structure": {"cell": {"a": 6.095, "b": 5.189, "c": 8.529}, "sites": [["Pb", "4c", 0.2459, 0.25, 0.0831], ["C", "4c", 0.0886, 0.25, 0.7397], ["O", "4c", 0.097, 0.25, 0.5887], ["O", "8d", 0.0906, 0.0351, 0.8154]], "relaxed_in": "r²SCAN", "starting_structure": "a measured one from the Crystallography Open Database"}, "ground_state": {"method": "r²SCAN", "program": "our DFT code", "energy_above_hull_meV_per_atom": 0, "magnetic_order": "none"}, "run_times": {"this_property": ["Our DFT code, r²SCAN single point with density of states (20 atoms, 60 k-points, 693-point k-mesh for the density of states): 19 s on 16 vCPUs (AMD EPYC)."]}}